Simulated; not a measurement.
{"formula": "LiLa2IrO6", "space_group": "P2_1/c", "property": "magnetic ground state among collinear orders", "method": {"name": "r²SCAN", "program": "The DFT code, and the DFT code for spin–orbit coupling, in r²SCAN's locally collinear form", "known_error": "On insulators without a U in our tests, it told rightly whether a magnet has a net moment or is an antiferromagnet in 124 of 135, missed measured ordered moments by 0.4 μB on average, and gave an order to 9 of 22 that really have none. Its competing phases and elements may have used one too. Put on one zero, their energies agreed within 0.13 meV per atom in nine of ten, but about one magnetic run in fifty ended in another state."}, "notes": ["The moments are spins alone, and a site's is that within a sphere whose radius is about 0.4 of its atom's shortest bond. That holds only a third to three quarters of a 4d or 5d ion's spin.", "A label such as O1 counts that element's sites, in the structure's order.", "The values with spin–orbit coupling rest on a further run, with no atom moved and the spins started along c. All the others leave it out.", "The magnetic orders were compared without spin–orbit coupling, which is strong on Ir, and can change which is lowest."], "caution": "Some of these results are doubtful; see the notes after them.", "structure": {"cell": {"a": 5.528, "b": 5.627, "c": 9.566, "beta": 124.04}, "sites": [["Li", "2a", 0, 0, 0], ["La", "4e", 0.2366, 0.0505, 0.7456], ["Ir", "2d", 0.5, 0, 0.5], ["O", "4e", 0.1663, 0.1993, 0.4558], ["O", "4e", 0.2679, 0.7203, 0.4592], ["O", "4e", 0.3325, 0.0171, 0.2541]], "relaxed_in": "r²SCAN", "starting_structure": "a measured one from the Crystallography Open Database"}, "values": {"magnetic_order": "antiferromagnetic", "kind_of_order_is_decided_in_this_method": true, "net_moment_μB_per_formula_unit": 0.0, "site_moments_μB": {"Ir": [0.8, -0.8], "O1": [0.07, -0.07], "O2": [0.18, -0.18], "O3": [0.07, -0.07]}, "with_spin_orbit": {"sizes_of_spin_moments_μB": {"Ir": 0.71, "O": {"from": 0.06, "to": 0.17}}}, "without_it_on_the_same_k_points": {"sizes_of_spin_moments_μB": {"Ir": 0.81, "O": {"from": 0.07, "to": 0.19}}}, "list_of_orders": [{"order": "the ground state's order (spins opposed in none of the Ir–Ir pairs at 5.53 Å, half at 5.55 Å and 2/3 at 5.63 Å)", "energy_meV_per_magnetic_atom": -1.1}, {"order": "parallel spins", "energy_meV_per_magnetic_atom": 0}, {"order": "spins opposed in all of the Ir–Ir pairs at 5.53 Å, half at 5.55 Å and 2/3 at 5.63 Å", "energy_meV_per_magnetic_atom": 2.4}, {"order": "spins opposed in half of the Ir–Ir pairs at 5.53 Å, 3/4 at 5.55 Å and 1/3 at 5.63 Å", "energy_meV_per_magnetic_atom": 3.7}]}, "ground_state": {"method": "r²SCAN", "program": "The DFT code, and the DFT code for spin–orbit coupling, in r²SCAN's locally collinear form", "energy_above_hull_meV_per_atom": 0}, "notes_on_the_results": {"notes": ["By their coarse meshes of k-points, the list's energies can be several meV off.", "Spins are parallel out to 5.53 Å, and opposed in half of the Ir–Ir pairs at 5.55 Å and in 2/3 at 5.63 Å. The spins form (010) layers 2.8 Å apart, two up and two down.", "This is the lowest state found from ten collinear starts. The list's distances and energies, per Ir, are from rougher runs with fewer k-points, on the structure relaxed from parallel spins. With the two compared states relaxed and with the full k-points, this state lies 1.9 meV per Ir below parallel spins. The list leaves out further states, from +8.1 up.", "Without a U, the gap in r²SCAN of a compound with moments on an open d shell can be several times too narrow.", "By the formula's charges, its Ir has four 5d electrons, and in an octahedron spin–orbit coupling usually leaves such an ion with no moment (J = 0). So the real crystal may well have no moments on Ir, and no order of them. In our tests K₂OsBr₆ and Ba₂YIrO₆ kept their moments even with the coupling, though both are really non-magnetic (Warzanowski et al., doi:10.1103/PhysRevB.108.125120, 2023; and Hammerath et al., arXiv:1707.06027, 2017).", "The two runs' gaps are 0.43 eV with the coupling and 0.40 eV without it. The gap with the coupling is given as it stands, so its difference from the ground state's own gap includes the change of PAW data. With the coupling, single spins ended up to 28° from their starting order and axis, so its changes include that.", "With spin–orbit coupling, Ir's spin density can point many ways within each atom, and r²SCAN has no unique form for that. The run with it takes the locally collinear form, which follows the spin's direction at each point. The gap and Ir's spin can depend strongly on that choice, and on the code. The projected form, which is the DFT code's default and takes only the spin along one axis, tends to give narrower gaps, and the multicollinear form wider ones. None is known to be the most accurate.", "The integral of the spin density's size, whatever its direction, is 1.80 μB per formula unit with the coupling and 2.01 without it."]}}